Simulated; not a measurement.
{"material": "amorphous Ti₅₈Hf₃₇Ge₅ oxide", "nominal_atomic_percent": {"Ge": 1.67, "Hf": 12.33, "O": 66.67, "Ti": 19.33}, "how_its_cells_were_made": "The learned potential PET-MAD-S 1.6 cooled 6 melts of about 100 atoms (starting temperature 3600 to 4200 K) at 79 to 91 K/ps, with its pressure corrected to DFT's, to 45% of their starting temperature, and then to 300 K in a few ps. VASP, in r²SCAN+rVV10 without spin, then relaxed each glass's atoms and volume at 0 K. Springs kept the hot anions from pairing. So fast a quench leaves more disorder than a real glass has, and the composition may really crystallise or unmix.", "cell": "Number 5 of 6. One cell's values scatter about the glass's.", "atoms_in_the_cell": {"Ge": 1, "Hf": 13, "O": 68, "Ti": 20}, "structure": {"method": "A learned potential's quench, last relaxed in r²SCAN+rVV10 by our DFT code.", "cubic_cell_side_angstrom": 10.541, "positions_angstrom": {"Ge": [[0.09, 0.99, 5.2]], "Hf": [[8.4, 3.74, 9.57], [10.34, 0.9, 9.28], [10.02, 8.75, 0.38], [4.0, 7.48, 8.0], [9.38, 1.3, 1.89], [0.01, 4.35, 1.67], [3.24, 4.69, 9.66], [4.47, 2.67, 4.17], [3.09, 2.26, 7.4], [8.05, 3.56, 4.4], [2.14, 0.97, 2.05], [4.79, 10.06, 6.01], [6.2, 4.25, 1.71]], "O": [[7.69, 0.08, 2.13], [5.59, 6.93, 9.28], [0.26, 0.12, 1.09], [7.93, 8.4, 7.88], [7.31, 1.62, 8.87], [5.55, 1.0, 0.65], [6.13, 6.36, 1.56], [3.47, 9.24, 4.73], [4.17, 5.37, 7.94], [1.18, 4.84, 5.58], [0.36, 9.8, 5.79], [6.49, 3.46, 10.34], [10.01, 7.62, 9.1], [8.18, 4.84, 1.09], [8.83, 10.15, 10.04], [4.4, 4.61, 0.76], [7.15, 6.15, 6.01], [7.97, 5.78, 8.87], [4.07, 0.86, 3.04], [0.7, 2.42, 1.77], [3.69, 8.61, 9.76], [10.29, 5.2, 7.79], [6.46, 9.32, 9.7], [6.59, 0.32, 6.89], [1.24, 2.07, 6.21], [6.21, 2.41, 2.8], [9.17, 3.09, 2.84], [9.42, 0.45, 3.88], [2.02, 3.95, 7.86], [9.66, 5.88, 3.05], [4.58, 0.45, 8.89], [0.87, 9.58, 9.48], [3.22, 9.44, 7.41], [10.04, 2.69, 8.35], [1.43, 0.66, 3.98], [7.2, 7.81, 3.31], [1.78, 1.18, 8.57], [4.68, 4.53, 3.26], [6.08, 10.11, 4.25], [8.23, 7.53, 0.54], [1.96, 9.15, 2.51], [6.42, 2.76, 5.28], [9.85, 7.08, 6.15], [5.19, 9.21, 1.78], [9.43, 2.26, 5.66], [2.2, 6.46, 9.06], [3.96, 1.3, 5.79], [7.9, 3.79, 7.44], [9.17, 2.17, 0.11], [5.24, 2.69, 7.7], [9.31, 4.71, 5.49], [3.42, 6.79, 2.08], [7.26, 5.02, 3.4], [1.91, 4.53, 0.64], [10.14, 4.72, 10.27], [8.19, 8.93, 5.36], [9.52, 8.6, 2.46], [3.66, 3.75, 5.71], [1.11, 7.54, 4.2], [2.89, 2.9, 2.78], [3.02, 0.21, 0.39], [0.68, 7.09, 0.83], [5.06, 7.09, 4.31], [1.44, 5.33, 2.95], [5.49, 8.23, 6.68], [3.67, 2.76, 9.49], [2.93, 6.92, 6.34], [9.34, 0.02, 7.68]], "Ti": [[6.78, 2.23, 7.03], [5.38, 2.02, 9.64], [5.15, 7.48, 2.56], [7.22, 7.46, 9.44], [6.53, 7.6, 5.23], [8.1, 6.47, 2.15], [0.06, 3.5, 6.78], [8.52, 5.63, 7.11], [0.12, 6.01, 4.72], [1.79, 9.31, 4.4], [4.83, 9.86, 0.01], [7.57, 10.29, 8.54], [2.56, 10.08, 9.09], [1.69, 7.31, 2.34], [2.87, 5.16, 6.54], [3.12, 4.63, 2.21], [8.3, 9.45, 3.46], [5.79, 0.44, 2.6], [9.4, 8.81, 6.69], [0.41, 6.15, 9.33]]}}, "density": {"method": "The volume that VASP's r²SCAN+rVV10 gave after the learned potential's quench.", "known_error": "It was 4% from the measured density (root mean square) in 45 oxide glasses and dense films.", "g_per_cm3": 6.29}, "thermal_conductivity": {"method": "Calculated by the harmonic theory of Allen and Feldman, in r²SCAN+rVV10 without spin, by our plane-wave PAW DFT code. That relaxed the cell's atoms again at its volume, to 0.003 eV/Å, and found its force constants by perturbation theory, at 500 eV and Γ. They were interpolated to 4×4×4 wavevectors, with the long-ranged forces of the Born charges. A mode's diffusivity sums its couplings to the others by the heat flux, and we gave that sum's delta function a Gaussian's standard deviation of 1.2 meV, which is four spacings of the lower half of the modes. The modes have Bose–Einstein statistics, and the structure is frozen at every temperature. Anharmonicity, the long free paths of sound waves, any electrons' heat and a film's interfaces are left out.", "known_error": "It usually reads low, and it failed its check on films. For about 55 bulk oxide glasses at room temperature, it gave a median 0.8 of the measured value, and 0.65 to 1.1 for eight in ten. About a quarter of those were measured as diffusivities, which we multiplied by our own heat capacities. For 19 oxide and nitride films the median was 0.8 too, but that range was 0.5 to 1.6, and it predicted the changes between one laboratory's films no better than assuming none. In–Zn and In–Ga–Zn oxides read 0.45 to 0.75, and no oxide of Hf or Zr could be checked. Other temperatures are nearly unchecked, and the cold values can be much lower still, as Si₃N₄'s was at 100 K.", "at_300_k_w_per_m_k": 0.978, "along_x_y_and_z_at_300_k_w_per_m_k": [0.941, 1.03, 0.963], "by_temperature_w_per_m_k": {"100 K": 0.418, "150 K": 0.622, "200 K": 0.779, "250 K": 0.895, "300 K": 0.978, "400 K": 1.08, "500 K": 1.14, "600 K": 1.18}}, "dielectric_response": {"method": "Perturbation theory in r²SCAN+rVV10 by our DFT code, on a shifted 2×2×2 mesh, with the ions' part from the harmonic modes at Γ. One soft mode can dominate that part in a cell.", "known_error": "These weren't themselves checked against measurements. In 356 oxide cells both constants were a median 2% above those of a method in VASP, whose static constant erred by about 25% against measured oxides. That one was 1.6 to 1.8 times too high for five of nine films with much La or Zr, and only 0.4 to 0.6 of the four highest measured constants, those of Nb₂O₅, SrTa₂O₆, LaLuO₃ and a bismuth borate.", "electronic_dielectric_constant": 5.15, "static_dielectric_constant": 29.2, "mean_born_charges_e": {"Ge": 4.21, "Hf": 5.39, "O": -2.59, "Ti": 5.08}}, "run_times": ["r²SCAN+rVV10 relaxation, perturbation theory with a field and Allen–Feldman sums in our DFT code (102 atoms): 910 s on 16 vCPUs (AMD EPYC)."]}